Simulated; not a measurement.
{"formula": "BaCo2B2", "space_group": "I4/mmm", "property": "barrier to an atom's migration", "of": {"atom": "B", "mechanism": "interstitial", "path": "the easiest"}, "method": {"name": "r²SCAN in a supercell, on paths from nudged elastic bands in the learned potential PET-OMat", "program": "The DFT code, with UPET 0.3.1 and ASE 3.30 for the paths", "known_error": ""}, "notes": ["The barrier is the least energy, above the lowest form of one isolated interstitial, at which the hops that were found join into an endless path. The energy to make the interstitial, its binding to other defects, and zero-point motion are left out.", "The potential's own figures and the hops' lengths come from structures that the learned potential PET-OMat relaxed and DFT didn't. The potential was trained on PBE.", "Within one search, any second potential only recalculates the energies, with no atom moved, and its figures aren't given here.", "The search follows a limited number of forms and hops, and can miss a lower path.", "Fixed settings of the search for hops, unless a run says otherwise: BFGS relaxes the defect's forms to 0.015 eV/Å or for 150 steps, whichever comes first. Each hop is first relaxed halfway along, in up to 5 of the roomiest ways past the atoms in between. Only hops that may bear on a barrier, and a few more, get a band, by one of those ways. Another way gets one only if its middle lies below that band's top, so a lower way can be missed. A band starts with 5 to 9 images between its ends, and has springs of 1 eV/Å² and the improved tangent. FIRE moves it to 0.3 eV/Å or for 25 steps, and then, with its top image climbing and looser limits for the others, to 0.04 eV/Å or for 80 steps. A band that passes a resting place is split there. A top image that hasn't settled is then moved on its own, by BFGS. A hop is given up if its ends relax to other places, if over 0.12 eV/Å is left on its top image, or if an atom jumps over 2.2 Å between images. In a larger cell BFGS relaxes each form and saddle to 0.01 eV/Å or for 110 steps, with a saddle kept from moving along its unstable mode, or along its band if none is found. It counts as lost there if its fastest atom's distance to one of its 4 nearest neighbours changes by over 0.3 Å. Any band still running 120 minutes into the search is stopped, and so is any relaxation at 180 minutes.", "Fixed settings of the denser bands in PET-OMat: up to 12 hops that still have no saddle, and may decide the easiest path or the barrier that was asked for, get such bands from two starts, and keep the lower. Those have 7 to 35 images between their ends, whatever number the run has set, and springs of 5 eV/Å². FIRE moves them whole for up to 250 steps, and only then do their top images climb, by BFGS. They are given up 220 minutes into the search, and in this potential the search's other two limits on time are 180 minutes longer than usual.", "Fixed settings of DFT's correction of a hop: it takes up to 10 quasi-Newton steps, which start from the potential's force constants and move no atom over 0.2 Å. They end once the next is predicted to change the energy by under 0.02 eV, or 0.06 after the last that is allowed, and that change is added. A saddle whose first forces reach 0.15 eV/Å (rms) is also tested by a step off it, if any step is left.", "The remaining notes are on the crystal's structure and ground state.", "r²SCAN puts the magnetic metals Cr, Fe and Co too low in energy beside many of their compounds, so one that has been made can seem unstable, most of all where that element is among its competing phases."], "caution": "Some of these results are doubtful; see the notes after them.", "values": {"barrier_eV": 0.82, "path_crosses_the_crystal": "in the ab plane", "hops_calculated_in_DFT": [{"between": "form B and form C", "atoms_move_by_Å": [1.24, 1.22], "saddle_above_the_lowest_form_eV": 0.59}, {"between": "form B and form C", "length_Å": 2.13, "saddle_above_the_lowest_form_eV": 0.82}, {"between": "form C and form C", "length_Å": 2.74, "direction": "along ⟨210⟩", "saddle_above_the_lowest_form_eV": 0.86}], "energy_above_the_lowest_form_eV": {"form B": 0.0, "form A": 0.03, "form C": 0.45}, "neighbours_of_the_moving_atom": {"at_the_limiting_saddle": "1 B at 1.67 Å and 2 Co at 1.83 Å", "nearest_other_atom_there": "B at 2.15 Å", "nearest_B_there_had_they_not_moved": "1.54 Å"}, "by_the_learned_potential_alone": {"barrier_without_size_correction_eV": 1.12, "energies_along_the_limiting_hop_without_size_correction_eV": [0.18, 0.36, 0.6, 0.95, 1.12, 0.93, 0.79], "limiting_hop_bows_by_Å": 0.1}}, "structure": {"cell": {"a": 3.624, "c": 11.366}, "sites": [["Ba", "2a", 0, 0, 0], ["Co", "4d", 0, 0.5, 0.25], ["B", "4e", 0, 0, 0.3138]], "relaxed_in": "r²SCAN", "starting_structure": "a calculated one from the Alexandria database"}, "ground_state": {"method": "r²SCAN", "program": "dft", "energy_above_hull_meV_per_atom": 12, "magnetic_order": "none"}, "notes_on_the_results": {"notes": ["The supercell has 45 atoms and repeats every 9.6 Å, with the crystal's lattice held. The interstitial is neutral, since the crystal is a metal. PET-MAD was tried first, but didn't reach the saddle of a hop that might decide the barrier.", "As the potential relaxes it in this supercell, without DFT, the interstitial can rest in several forms. Form A is at (0.50, 0.50, 0.00), with 2 B at 1.66 Å. Form B, which is 0.18 eV higher, is at (0.00, 0.00, 0.21), with 1 B at 1.70 Å and 4 Co at 1.90 Å. Form C, which is 0.79 eV higher, is at (0.15, 0.15, 0.40), with 1 B at 1.56 Å and 2 Co at 2.07 Å.", "The potential's figures are counted from its own lowest form, which it puts 0.18 eV below the one that is lowest in r²SCAN.", "For the lowest interstitial and 1 of the other forms, DFT's energy is that of a structure which the potential relaxed and DFT didn't, since DFT's forces on it were already small. The path that was followed crosses the crystal in the ab plane. With other hops, which only the potential followed here and puts no higher than the limiting one, a path crosses the crystal in all three directions.", "The barrier isn't corrected for the strain between the defect and its periodic copies, which is often worth 0.1 eV. The potential's correction, from a cell of 270 atoms (15.7 Å), wasn't applied, since the potential misses r²SCAN's energy for a form or saddle here by over 0.2 eV. With the larger cell's energies, the potential's own barrier would go from 1.12 to 1.05 eV. No elastic band was run there, and its forms and saddles were only relaxed again, so one of them may have turned into another.", "On the potential's interstitial and saddle, r²SCAN found forces of 0.12 eV/Å (rms). Relaxing the saddle in r²SCAN moved atoms by up to 0.07 Å. That took 1 step for the saddle.", "Of 11 candidate hops, the potential has a finished band for 7. The search dropped 4 of the 11 beforehand, for lying over about 5 eV halfway or for sliding to another resting place. With no correction for the cell's size, it has the limiting hop's top at 1.12 eV. The lowest hops that this calculation left to the potential are one from form A to form C, of 1.41 Å, with its top at 1.02 eV; one from form C to form C, in which 2 atoms move together, by 1.24 and 1.24 Å, at 1.08 eV.", "Joining hops into one network in all three directions takes 0.96 eV, by a calculation that rests partly on structures which only the potential PET-MAD relaxed."]}, "run_times": {"this_property": ["The learned potential PET-MAD, relaxations and nudged elastic bands for an interstitial's hops, then single points of the smaller cell in PET-OMat (46 atoms, at least 19 paths, minima and saddles relaxed again with 271 atoms): 87 min on 16 vCPUs (AMD EPYC).", "The learned potential PET-OMat, relaxations and nudged elastic bands for an interstitial's hops, then single points of the smaller cell in PET-MAD (46 atoms, at least 7 paths, minima and saddles relaxed again with 271 atoms): 11 min on 16 vCPUs (AMD EPYC).", "The learned potential PET-OMat, finite-difference Hessian to precondition DFT's steps, 6 runs (46 atoms): 20 to 26 s each on 4 vCPUs (AMD EPYC), summing to 2.3 min.", "r²SCAN single point, 10 runs (46 atoms, 96 k-points): 38 s to 2.2 min each on 16 vCPUs (Intel Xeon), summing to 14 min.", "Together these used 30 vCPU-hours."]}}